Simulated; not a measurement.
{"material": "amorphous HfAl₂O₅", "defect": "interstitial N", "method": "These results are calculated by density functional theory, in the hybrid HSE06 unless a key names another functional. The film is modelled by 6 periodic cells, with no surface, which were chosen from 8 for a low energy and a wide gap. First the learned potential PET-MAD-S 1.6 quenched them from the melt at about 70 K/ps, with springs to keep hot anions from pairing. r²SCAN then aged each by keeping whichever of over 100 local disturbances lowered it, and r²SCAN+rVV10 relaxed it to zero stress. Plain r²SCAN then relaxed its atoms once more. Each site is a random hollow of a cell. The film only relaxes about the defect, and isn't melted or annealed with it, so an impurity that was there during growth may be bonded otherwise. The search can move the defect by a bond or more, and to another place at each charge. Our plane-wave PAW DFT code relaxed each charge at fixed volume and spin, first in r²SCAN (500 eV) from distorted starts and from the neighbouring charges' structures, and then in HSE06 (450 eV) from the best of those, at the k-point (¼, ¼, ¼), with Γ too for the band edges. Spin–orbit coupling and zero-point motion are left out. Charged cells have Kumagai and Oba's correction, and vertical levels that of Gake et al., both in our own code, with the film's dielectric constants from perturbation theory in r²SCAN, at Γ in one to three of its cells.", "known_error": "In our tests, mostly on vacancies, H and main-group guests in oxides and nitrides, a site's thermodynamic level in HSE06 moved by 0.05 eV in VASP at the same structures (root mean square), by 0.2 in a cell four times as large, and by 0.2 with 60% more starts, which moved a mean of six sites by 0.1. Most hardly moved, and a few by 1 eV or more. Those starts moved HSE06's vertical levels by 0.4 eV, and formation energies in both HSE06 and r²SCAN by 0.2, apart from two sites in Si₃N₄. Where we compared them, HSE06's gaps of such cells lay from about 1.5 eV under measured ones (SiO₂ and AlN) to about 1 over (Nb₂O₅), so whether a level near an edge is in a real film's gap isn't settled.", "check_against_measurements": "In HSE06, eleven vertical levels in amorphous oxides were 0.9 eV from measured absorption, photoemission and detrapping energies (root mean square), which misses our bar of 0.6, though an absorption also has the attraction that these leave out. The error in a change was 1.2 eV, against 2.1 for predicting none. HSE06's thermodynamic levels in two silicate glasses failed against redox potentials in melts: under 80% of pairs were in order, and changes were worse than predicting none. A melt compensates each charge and these cells don't, and the errors follow the defect's charge, by about 1 eV for each unit.", "definitions": "A level is the Fermi level at which two relaxed charges are equal in energy, whatever barrier lies between them. A vertical level keeps the atoms of its first charge, and has no attraction between electron and hole. Each method's edges are its own highest filled and lowest empty levels of the same cell with nothing added. They can be tail states, and they and the film's own traps can lie on the miscoordinated atoms that a fast quench leaves. U is the level at which a charge gains an electron less that at which it loses one. It is given only at sites where every carrier is on or beside the defect, so its mean needn't be the difference of the mean levels. A carrier counts as spread if under about half of it lies in a sphere of 15 atoms' volume. So small a cell can't hold a shallow, hydrogen-like state. A state with no unpaired electron is spin-restricted. Each method has its own state of each charge, which is the lowest that it found, except that one with a spread carrier has to be 0.7 eV lower to count, and one with a carrier trapped elsewhere 0.5 eV. Charges that weren't tried can be lower, as the film itself can trap further carriers. A bond is any contact within 0.45 Å of the covalent radii's sum that no third atom bridges at over 80°. Formation energies have the Fermi level at the method's own valence edge, and exchange atoms with N₂ molecules. They leave out what the glass itself gained, where undoing the defect shows a gain. An atom's spin or share is that in its Voronoi cell.", "charges_tried": ["+1", "0", "−1", "−2", "−3"], "site": "4 of 6", "place_angstrom": [4.49, 0.66, 9.05], "the_host_cells_atoms_by_number_of_bonds_in_r2scan": {"Al": {"4": 11, "5": 14, "6": 3}, "Hf": {"5": 1, "6": 5, "7": 7, "8": 1}, "O": {"3": 56, "4": 14}}, "structure_before_relaxing_made_from_the_r2scan_host": {"lattice_angstrom": [[10.934, -0.14, -0.253], [-0.141, 10.723, 0.307], [-0.256, 0.307, 10.741]], "positions_angstrom": {"Al1": [0.9, 2.64, 5.91], "Al2": [6.84, 1.38, 4.79], "Al3": [3.0, 7.56, 7.32], "Al4": [10.13, 5.94, 3.9], "Al5": [8.46, 6.09, 8.1], "Al6": [3.9, 10.09, 0.85], "Al7": [1.89, 6.0, 2.63], "Al8": [7.35, 5.9, 5.12], "Al9": [3.39, 3.3, 1.44], "Al10": [8.33, 7.01, 1.86], "Al11": [2.04, 9.38, 3.43], "Al12": [5.08, 3.22, 9.23], "Al13": [4.95, 5.26, 10.71], "Al14": [5.94, 6.22, 2.27], "Al15": [8.97, 0.22, 1.01], "Al16": [9.82, 8.04, 5.86], "Al17": [10.55, 1.04, 7.69], "Al18": [1.89, 9.73, 9.58], "Al19": [10.2, 8.96, 8.16], "Al20": [4.28, 7.53, 0.59], "Al21": [4.8, 0.83, 2.6], "Al22": [3.01, 4.69, 5.43], "Al23": [5.06, 3.91, 3.64], "Al24": [5.84, 6.25, 7.98], "Al25": [6.7, 0.94, -0.03], "Al26": [0.56, 5.75, 6.93], "Al27": [4.24, 2.04, 6.36], "Al28": [8.37, 3.32, 3.87], "Hf29": [4.0, 7.22, 4.4], "Hf30": [5.2, 9.39, 6.72], "Hf31": [0.33, 3.38, 2.32], "Hf32": [2.12, 2.41, 9.11], "Hf33": [7.44, 0.82, 7.65], "Hf34": [1.56, 6.05, 10.22], "Hf35": [10.25, 0.5, 3.95], "Hf36": [8.27, 3.82, 0.59], "Hf37": [10.69, 8.16, 0.79], "Hf38": [6.69, 8.68, 10.14], "Hf39": [0.94, 0.61, 0.81], "Hf40": [10.09, 3.58, 8.93], "Hf41": [7.44, 9.19, 4.22], "Hf42": [1.86, 10.45, 6.56], "O43": [3.47, 10.21, 2.67], "O44": [1.66, 6.58, 8.1], "O45": [9.22, 10.41, 8.23], "O46": [0.13, 1.85, 9.86], "O47": [1.21, 11.11, 8.51], "O48": [4.93, 4.64, 1.82], "O49": [6.63, 3.05, 3.89], "O50": [6.11, 0.31, 3.58], "O51": [8.25, 7.4, 5.01], "O52": [1.39, 4.44, 6.02], "O53": [7.1, 5.65, 6.84], "O54": [1.16, 10.37, 4.58], "O55": [1.91, 2.19, 1.54], "O56": [6.97, 10.4, 6.09], "O57": [7.01, 7.81, 2.64], "O58": [2.44, 1.8, 5.98], "O59": [3.19, 5.27, 3.77], "O60": [5.22, 0.73, 0.87], "O61": [6.11, 3.84, 10.69], "O62": [9.22, 3.45, 2.39], "O63": [10.06, 10.07, 0.39], "O64": [6.19, 1.78, 9.06], "O65": [8.75, 7.68, 0.3], "O66": [9.27, 7.61, 7.56], "O67": [0.29, 8.8, 9.83], "O68": [1.02, 6.71, 1.07], "O69": [3.43, 6.35, 10.47], "O70": [-0.01, 1.0, 6.14], "O71": [8.74, 4.92, 4.53], "O72": [2.76, 9.15, 8.17], "O73": [6.19, 1.91, 6.39], "O74": [0.29, 9.06, 6.97], "O75": [4.41, 7.23, 2.35], "O76": [7.53, 10.19, 0.2], "O77": [0.53, 2.8, 7.7], "O78": [6.3, 9.81, 8.47], "O79": [2.5, 0.6, 10.35], "O80": [4.18, 0.24, 6.24], "O81": [8.42, 4.79, 9.39], "O82": [3.49, 6.19, 6.14], "O83": [5.21, 9.02, 0.2], "O84": [3.61, 3.36, 10.44], "O85": [7.11, 7.07, 8.9], "O86": [5.04, 4.98, 8.83], "O87": [10.49, 1.15, 1.88], "O88": [10.36, 3.62, 0.23], "O89": [-0.1, 6.77, 5.61], "O90": [3.15, 8.67, 5.77], "O91": [0.32, 2.59, 4.22], "O92": [8.98, 2.14, 7.96], "O93": [8.61, 1.71, 4.59], "O94": [10.08, 5.15, 7.61], "O95": [7.62, 5.42, 1.79], "O96": [0.99, 9.52, 2.05], "O97": [8.11, 1.76, 0.65], "O98": [5.64, 8.34, 5.02], "O99": [4.2, 2.47, 2.83], "O100": [4.32, 3.54, 5.32], "O101": [2.15, 4.62, 1.44], "O102": [9.31, 9.54, 5.07], "O103": [4.77, 7.62, 7.74], "O104": [9.88, 7.18, 2.62], "O105": [5.92, 6.62, 0.36], "O106": [5.86, 5.68, 4.08], "O107": [2.15, 7.62, 3.52], "O108": [1.23, 4.25, 9.55], "O109": [3.85, 2.57, 8.04], "O110": [8.52, 10.3, 2.91], "O111": [0.46, 5.19, 3.32], "O112": [2.63, 8.92, 11.02], "N113": [4.49, 0.66, 9.05]}}, "gap_in_hse06_ev": 5.54, "gap_in_r2scan_ev": 4.41, "levels": [{"charges": "+1/0", "above_valence_edge_in_hse06_ev": 2.18, "below_conduction_edge_in_hse06_ev": 3.35, "above_valence_edge_in_r2scan_ev": 1.24}, {"charges": "0/−1", "above_valence_edge_in_hse06_ev": 2.04, "below_conduction_edge_in_hse06_ev": 3.49, "above_valence_edge_in_r2scan_ev": 1.28}, {"charges": "−1/−2", "above_valence_edge_in_hse06_ev": 2.9, "below_conduction_edge_in_hse06_ev": 2.64, "above_valence_edge_in_r2scan_ev": 1.76}, {"charges": "−2/−3", "above_valence_edge_in_hse06_ev": 2.74, "below_conduction_edge_in_hse06_ev": 2.8, "above_valence_edge_in_r2scan_ev": 1.94}, {"charges": "+1/−1", "above_valence_edge_in_hse06_ev": 2.11, "below_conduction_edge_in_hse06_ev": 3.42, "above_valence_edge_in_r2scan_ev": 1.26}, {"charges": "−1/−3", "above_valence_edge_in_hse06_ev": 2.82, "below_conduction_edge_in_hse06_ev": 2.72, "above_valence_edge_in_r2scan_ev": 1.85}], "vertical_levels": [{"from_charge": "0", "to_charge": "+1", "above_valence_edge_in_hse06_ev": 0.12, "below_conduction_edge_in_hse06_ev": 5.42}, {"from_charge": "0", "to_charge": "−1", "above_valence_edge_in_hse06_ev": 5.08, "below_conduction_edge_in_hse06_ev": 0.46}, {"from_charge": "−1", "to_charge": "0", "above_valence_edge_in_hse06_ev": 0.33, "below_conduction_edge_in_hse06_ev": 5.2}, {"from_charge": "−2", "to_charge": "−1", "above_valence_edge_in_hse06_ev": 0.29, "below_conduction_edge_in_hse06_ev": 5.24}, {"from_charge": "−2", "to_charge": "−3", "above_valence_edge_in_hse06_ev": 4.12, "below_conduction_edge_in_hse06_ev": 1.42}, {"from_charge": "−3", "to_charge": "−2", "above_valence_edge_in_hse06_ev": 1.33, "below_conduction_edge_in_hse06_ev": 4.21}], "u_by_charge_in_hse06_ev": {"0": -0.14, "−1": 0.86, "−2": -0.16}, "states_in_hse06": [{"charge": "+1", "unpaired_electrons": 0, "carriers": "on or beside the defect", "lowest_of_the_charges_tried_at_fermi_levels": "below 2.11 eV", "formation_energy_in_hse06_ev": 2.18, "formation_energy_in_r2scan_ev": 2.94, "correction_included_in_hse06_ev": 0.22, "bonds_of_the_added_N": "O at 1.46, O at 1.48, Hf at 2.21 Å", "new_bonds_between_anions": ["O72–N113 at 1.48 Å", "O80–N113 at 1.46 Å"], "other_minima": [{"uncorrected_energy_over_this_in_hse06_ev": 0.14, "unpaired_electrons": 0}, {"uncorrected_energy_over_this_in_hse06_ev": 0.39, "unpaired_electrons": 2}], "unpaired_electrons_tried_in_either_method": [0, 2], "starts": {"HSE06": 3, "r²SCAN": 25}, "largest_force_ev_per_angstrom": 0.044, "relaxed_positions_of_atoms_that_moved_over_0.15_angstrom": {"Hf42": [1.71, 10.41, 6.48], "O58": [2.52, 1.72, 5.83], "O73": [6.0, 1.76, 6.34], "O78": [6.49, 9.75, 8.46], "O80": [3.96, 0.1, 6.86], "N113": [3.97, -0.73, 8.05]}}, {"charge": "0", "unpaired_electrons": 1, "carriers": "on or beside the defect", "formation_energy_in_hse06_ev": 4.37, "formation_energy_in_r2scan_ev": 4.18, "bonds_of_the_added_N": "O at 1.40, Al at 2.05, Hf at 2.32, Hf at 2.76 Å", "new_bonds_between_anions": ["O72–N113 at 1.40 Å"], "atoms_with_most_spin": [{"atom": "N113", "spin": 0.75}, {"atom": "O72", "spin": 0.17, "from_the_added_atom_angstrom": 1.4, "bonds": "N at 1.40, Al at 1.80, Al at 1.84, Hf at 2.71 Å"}], "other_minima": [{"uncorrected_energy_over_this_in_hse06_ev": 0.26, "unpaired_electrons": 1}], "unpaired_electrons_tried_in_either_method": [1, 3], "starts": {"HSE06": 2, "r²SCAN": 33}, "largest_force_ev_per_angstrom": 0.023, "relaxed_positions_of_atoms_that_moved_over_0.15_angstrom": {"Al3": [3.04, 7.35, 7.27], "O72": [2.64, 8.76, 8.39], "O80": [4.16, 0.26, 5.89], "O90": [3.11, 8.61, 5.91], "N113": [3.73, -0.94, 8.17]}}, {"charge": "−1", "unpaired_electrons": 0, "carriers": "on or beside the defect", "lowest_of_the_charges_tried_at_fermi_levels": "above 2.11 eV and below 2.82 eV", "formation_energy_in_hse06_ev": 6.41, "formation_energy_in_r2scan_ev": 5.46, "correction_included_in_hse06_ev": 0.03, "bonds_of_the_added_N": "O at 1.43, Al at 1.83, Al at 1.88, Hf at 2.15 Å", "new_bonds_between_anions": ["O79–N113 at 1.43 Å"], "other_minima": [{"uncorrected_energy_over_this_in_hse06_ev": 0.11, "unpaired_electrons": 0}], "unpaired_electrons_tried_in_either_method": [0, 2], "starts": {"HSE06": 2, "r²SCAN": 26}, "largest_force_ev_per_angstrom": 0.02, "relaxed_positions_of_atoms_that_moved_over_0.15_angstrom": {"Al6": [4.06, 10.14, 0.93], "Al13": [4.94, 5.13, 10.79], "Al18": [1.83, 9.51, 9.5], "Al19": [10.3, 9.08, 8.06], "Al20": [4.26, 7.35, 0.53], "Al25": [6.74, 1.1, 0.0], "Hf32": [2.19, 2.78, 8.7], "Hf34": [1.57, 6.38, 10.12], "Hf39": [0.97, 0.59, 0.63], "O44": [1.68, 6.69, 7.98], "O45": [9.1, 10.41, 8.15], "O46": [0.3, 1.93, 9.7], "O47": [0.71, 10.61, 8.53], "O58": [2.36, 1.87, 6.57], "O61": [6.19, 3.73, 10.76], "O67": [0.17, 8.45, 9.78], "O68": [0.94, 6.6, 1.14], "O69": [3.4, 6.05, 10.65], "O72": [2.78, 9.26, 8.01], "O74": [0.32, 8.96, 6.78], "O77": [0.3, 2.87, 7.61], "O78": [6.16, 9.87, 8.49], "O79": [2.96, 1.11, 9.42], "O80": [4.12, 0.34, 5.98], "O81": [8.5, 4.95, 9.48], "O83": [5.07, 8.92, 0.25], "O84": [3.72, 3.49, 10.44], "O85": [7.15, 7.22, 8.89], "O86": [5.24, 5.07, 8.96], "O91": [0.45, 2.52, 4.23], "O92": [8.92, 2.15, 8.13], "O96": [1.09, 9.46, 1.9], "O100": [4.22, 3.45, 5.21], "O101": [2.1, 4.45, 1.67], "O108": [1.21, 4.48, 9.42], "O109": [4.06, 3.0, 7.89], "O112": [2.53, 8.23, 10.5], "N113": [2.47, 0.16, 10.37]}}, {"charge": "−2", "unpaired_electrons": 1, "carriers": "on or beside the defect", "formation_energy_in_hse06_ev": 9.32, "formation_energy_in_r2scan_ev": 7.23, "correction_included_in_hse06_ev": 0.17, "bonds_of_the_added_N": "Al at 1.91, Hf at 2.19, Hf at 2.24 Å", "atoms_with_most_spin": [{"atom": "N113", "spin": 0.83}], "other_minima": [{"uncorrected_energy_over_this_in_hse06_ev": 2.46, "unpaired_electrons": 1, "carriers": "some trapped elsewhere in the film"}], "unpaired_electrons_tried_in_either_method": [1], "starts": {"HSE06": 2, "r²SCAN": 28}, "largest_force_ev_per_angstrom": 0.024, "relaxed_positions_of_atoms_that_moved_over_0.15_angstrom": {"Al1": [1.02, 2.53, 5.91], "Al2": [6.71, 1.27, 4.86], "Al4": [10.03, 5.84, 3.81], "Al6": [3.98, 10.24, 0.94], "Al18": [2.45, 9.93, 9.41], "Al21": [4.81, 0.78, 3.01], "Al26": [0.45, 5.63, 6.72], "Hf30": [5.13, 9.62, 6.7], "Hf32": [2.2, 2.77, 9.3], "Hf34": [1.52, 6.66, 9.82], "Hf39": [1.06, 0.49, 0.67], "Hf42": [1.68, 10.35, 6.55], "O44": [1.65, 6.36, 7.72], "O46": [0.27, 1.91, 9.81], "O47": [0.86, 10.5, 8.68], "O50": [6.48, 0.24, 3.33], "O52": [1.41, 4.35, 5.9], "O55": [2.02, 2.12, 1.29], "O58": [2.53, 1.61, 6.03], "O60": [5.25, 0.81, 1.05], "O61": [6.17, 3.97, 10.63], "O63": [10.16, 10.01, 0.23], "O67": [-0.05, 8.11, 9.81], "O68": [1.17, 6.7, 1.12], "O69": [3.32, 6.41, 10.61], "O72": [2.49, 8.26, 8.79], "O73": [6.24, 1.91, 6.57], "O74": [0.28, 8.91, 6.86], "O77": [0.75, 2.75, 7.73], "O79": [2.71, 0.78, 10.2], "O80": [4.77, 0.72, 5.0], "O81": [8.56, 4.9, 9.44], "O82": [3.68, 6.21, 6.14], "O84": [3.71, 3.61, 10.49], "O87": [10.62, 1.09, 1.77], "O89": [-0.23, 6.7, 5.5], "O90": [3.1, 8.75, 5.95], "O91": [0.43, 2.45, 4.2], "O94": [10.0, 5.08, 7.46], "O98": [5.56, 8.51, 4.97], "O101": [2.13, 4.41, 1.8], "O103": [4.84, 7.77, 7.67], "O108": [1.2, 4.57, 9.59], "O110": [8.77, 10.16, 2.8], "O112": [2.62, 9.16, 11.11], "N113": [3.62, -0.29, 7.57]}}, {"charge": "−3", "unpaired_electrons": 0, "lowest_of_the_charges_tried_at_fermi_levels": "above 2.82 eV", "formation_energy_in_hse06_ev": 12.06, "formation_energy_in_r2scan_ev": 9.16, "correction_included_in_hse06_ev": 0.65, "bonds_of_the_added_N": "Al at 1.92, Hf at 2.06, Hf at 2.18, Al at 2.33 Å", "unpaired_electrons_tried_in_either_method": [0], "starts": {"HSE06": 1, "r²SCAN": 12}, "largest_force_ev_per_angstrom": 0.016, "relaxed_positions_of_atoms_that_moved_over_0.15_angstrom": {"Al2": [6.67, 1.27, 4.86], "Al4": [10.02, 5.85, 3.8], "Al6": [3.98, 10.27, 0.93], "Al12": [5.18, 3.32, 9.17], "Al15": [9.1, 0.19, 0.92], "Al18": [2.57, 10.0, 9.28], "Al19": [10.37, 8.99, 8.14], "Al21": [4.8, 0.78, 3.01], "Al26": [0.45, 5.64, 6.71], "Al27": [4.22, 1.89, 6.36], "Hf30": [5.05, 9.64, 6.74], "Hf32": [2.2, 2.79, 9.3], "Hf34": [1.53, 6.7, 9.81], "Hf39": [1.08, 0.48, 0.64], "O44": [1.64, 6.38, 7.71], "O46": [0.27, 1.91, 9.8], "O47": [0.9, 10.53, 8.65], "O50": [6.49, 0.24, 3.31], "O52": [1.4, 4.37, 5.89], "O55": [2.01, 2.13, 1.26], "O58": [2.47, 1.67, 5.91], "O60": [5.26, 0.83, 1.05], "O61": [6.17, 3.98, 10.62], "O63": [10.17, 10.01, 0.22], "O67": [-0.05, 8.12, 9.81], "O68": [1.18, 6.71, 1.12], "O69": [3.32, 6.43, 10.6], "O72": [2.48, 8.28, 8.77], "O73": [6.24, 1.9, 6.58], "O74": [0.3, 8.93, 6.83], "O77": [0.74, 2.77, 7.72], "O79": [2.73, 0.82, 10.18], "O80": [4.76, 0.73, 4.94], "O81": [8.56, 4.92, 9.43], "O82": [3.68, 6.18, 6.16], "O84": [3.71, 3.64, 10.49], "O87": [10.63, 1.09, 1.75], "O89": [-0.22, 6.71, 5.49], "O94": [9.99, 5.08, 7.44], "O98": [5.55, 8.5, 4.95], "O101": [2.13, 4.41, 1.8], "O103": [4.82, 7.78, 7.67], "O108": [1.19, 4.6, 9.58], "O109": [3.82, 2.75, 8.06], "O110": [8.77, 10.16, 2.8], "O112": [2.65, 9.2, 11.05], "N113": [3.68, -0.11, 7.44]}}]}